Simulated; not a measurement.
{"formula": "TaAsO4", "space_group": "Pc", "property": "refractive index and optical absorption", "method": {"name": "r²SCAN by independent particles, moved to HSE06's gap, without excitons, local fields, phonons or spin–orbit coupling", "program": "dft", "known_error": "In our tests on 54 crystals with direct gaps over 1.2 eV, it missed the refractive index measured below the gap by 3% on average, while Abbe numbers were about a quarter too high, and absorption near the edge was often only half the measured."}, "notes": ["The onsets share the error of HSE06's gap. In our tests on 25 oxides of early transition metals to which it gave 2 to 4 eV, HSE06 missed the measured gap, mostly an edge of absorption, by 0.4 eV on average, and was usually too wide.", "Coordinates of k are in the reciprocal axes of the conventional cell.", "The remaining notes are on the crystal's structure and ground state.", "In a wide-gap oxide of Ti, V, Nb, Ta, Mo or W, the gap in r²SCAN is typically 0 to 15% below the measured edge of absorption, by our tests."], "caution": "Some of these results are doubtful; see the notes after them.", "structure": {"cell": {"a": 5.088, "b": 5.487, "c": 5.664, "beta": 101.32}, "sites": [["Ta", "2a", 0, 0.1617, 0], ["As", "2a", 0.4491, 0.3128, 0.5868], ["O", "2a", 0.238, 0.1119, 0.7232], ["O", "2a", 0.2455, 0.4212, 0.109], ["O", "2a", 0.7094, 0.3632, 0.85], ["O", "2a", 0.8493, 0.1043, 0.2781]], "relaxed_in": "r²SCAN", "starting_structure": "a calculated one from the Materials Project"}, "values": {"refractive_index_at_long_wavelengths": 2.15, "electronic_permittivity": 4.61, "refractive_index_at_589_nm": 2.21, "refractive_index_at_589_nm_by_polarisation": {"at 28° from c": 2.14, "along b": 2.2, "at 39° from a": 2.29}, "birefringence_at_long_wavelengths": 0.125, "birefringence_at_589_nm": 0.146, "abbe_number": 24, "onset_of_direct_absorption_at_1_per_μm_eV": 4.11, "onset_above_band_gap_eV": 0.19, "onset_of_direct_absorption_at_10_per_μm_eV": 4.54, "direct_absorption_at_589_nm_per_μm": 0, "efficiency_of_an_ideal_solar_cell_0.5_μm_thick_by_direct_absorption_percent": 0.0}, "ground_state": {"method": "r²SCAN", "program": "dft", "energy_above_hull_meV_per_atom": 59, "magnetic_order": "none"}, "notes_on_the_results": {"notes": ["Every transition is moved up by 0.86 eV, which makes the least direct gap 4.11 eV, as in HSE06. The band gap in HSE06 is 3.91 eV, and without phonons nothing is absorbed between the two.", "The transition across r²SCAN's least direct gap, at a point near k = (0.47, 0.5, −0.16), is weak: its Kane energy 2|p|²/m is 0.83 eV, as a mean over polarisations. The first transition at that point whose mean Kane energy is 1 eV or more lies 2.38 eV higher.", "Some polarisation reaches 1 per μm at 4.11 eV, and at 4.32 eV all of them do, a spread of 0.21 eV. The first polarisation lies nearly perpendicular to the bc plane and the last along b, 90° apart.", "Up to 11 eV, the mean ε₂, smoothed by 0.1 eV, has peaks of 3.0 at 4.9 eV, 6.3 at 7.0 eV and 4.6 at 9.8 eV.", "Spin–orbit coupling, which is left out, narrows the least direct gap by 0.05 eV, and may move the onsets by as much.", "The remaining notes are on the crystal's structure and ground state.", "Another structure of this formula, one built by analogy with a form of BiTaO₄, in space group P-1, lies 35 meV per atom below the crystal."]}, "run_times": {"this_property": ["HSE06 single point with band energies (12 atoms, 36 k-points, bands at 7 k-points): 10 s on 16 vCPUs (AMD EPYC).", "r²SCAN single point with independent-particle optics (12 atoms, 120 k-points, 60-point k-mesh for the optics, 97 bands, k·p interpolation between the k-points): 60 s on 4 vCPUs (AMD EPYC).", "r²SCAN single point with independent-particle optics (12 atoms, 120 k-points, 1 k-point for the optics, 29 empty bands): 29 s on 4 vCPUs (AMD EPYC).", "Together these used 8.6 vCPU-minutes."]}}